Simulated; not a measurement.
{"title": "Diffusion of Cu through Ti, by vacancies", "series": ["Cu in elemental metals, on the host's site", "Guests in Ti, on the host's site"], "method": "Plane-wave PAW DFT in our DFT code, in a neutral periodic cell of the ideal crystal, of fixed size, at 0 K, with no zero-point energy or spin–orbit coupling. The learned potential PET-OMat-S 1.0 proposed starting structures, and gives none of the values. r²SCAN relaxed them with quicker settings: a 2×2×2 k-mesh, a smearing of 0.2 eV, coarser grids, larger cores for a host's late metals, and plane waves that fade out around 390 eV. r²SCAN's energies are single points at those structures, on a 6×6×5 mesh (interpolated from a coarser one) with that cutoff at 450 eV and a search for lower electronic and magnetic states, and are extrapolated from a smearing of 0.1 eV to none. PBEsol, RPBE and optB86b-vdW gave single points on the coarse mesh, with spin only where r²SCAN has moments and with those structures stretched to each one's own lattice, and take r²SCAN's correction for the mesh.", "search": "The potential found 9 forms and tried 56 paths between them. r²SCAN then made 22 relaxations, screened the saddles that could matter by single points, and made 12 climbing-image elastic bands, from bent starts. No saddle's vibrations were calculated. The search allows one vacancy, within 5.2 Å of the guest, and at most one host atom on a wrong site, so it leaves out clusters of vacancies. This is diffusion through the perfect lattice, while in a real film grain boundaries are often much faster.", "definitions": "The migration barrier is the highest saddle of the lowest path found on which the guest can travel without end, over the defect's lowest form. The pair has to travel as a whole, so the vacancy must also get round the guest, or leave it and come back. A binding energy is positive where the two attract. The activation energies are the highest saddle over the lone guest on its site, with and without the cost of making the vacancy, and hold at low temperature while few guests are paired. But where a vacancy costs less than the binding energy, most guests on these sites are paired in equilibrium, so the one with equilibrium vacancies counts from the pair, and equals the migration barrier. Clusters aren't allowed for. A guest that prefers another sort of site has to pay that difference too. A removed host atom joins the host. A relaxation volume is by how much the defect would swell the crystal at a fixed shape (which the bulk modulus also assumes), and directions are on the conventional cell's three axes.", "known_errors": "Against measurements, the main method's activation energies were 7% off on average (0.23 eV, and at worst 32% too low, for Pt in Pt) for self-diffusion in 9 metals, and 6% off on average (0.22 eV, and at worst 17% too high, for Al in Zr) for 14 solutes in Ni, W, Ti and Zr. Differences between guests in one host were off by 0.28 eV, which is 74% of their mean size, and 10 of the 11 over 0.3 eV had the right sign. That misses our mark for the differences. The barrier wasn't checked apart from the other terms. In tests, a final mesh 1.6 times as dense moved 9 barriers by 0.01 eV on average (0.4% of their size, and 0.03 eV at most), and 21 vacancies' formation energies by 0.03 eV on average (1.4% of their size, and 0.13 eV at most). Cells of twice the size moved 14 barriers by 0.09 eV on average (3.0% of their size, and 0.39 eV at most), and 12 vacancies' formation energies by 0.07 eV on average (2.3% of their size, and 0.29 eV at most). VASP in our DFT code's place moved 7 barriers by 0.01 eV on average (0.3% of their size, and 0.02 eV at most), and 4 vacancies' formation energies by 0.01 eV on average (0.3% of their size, and 0.02 eV at most). The search can miss a lower path or form. Of 53 routes that a test searched again, twice as hard and with other potentials, 4 ended with a saddle or a resting form over 0.1 eV lower, and 2 with one that much higher, by up to 23% of the barrier. Binding energies are less sure in proportion. The denser mesh moved 7 of them by 0.03 eV on average (9% of their size, and 0.06 eV at most), and the larger cells moved 10 by 0.04 eV (10%, and 0.14 eV at most).", "host": {"name": "Ti", "structure": "hexagonal close-packed", "space_group": "P6_3/mmc (194)", "r²SCAN lattice constants, Å": [2.936, 2.936, 4.639], "r²SCAN bulk modulus, GPa": 117, "supercell": "96 sites, at least 11.74 Å from their images"}, "values": {"migration barrier, eV": {"r²SCAN": 0.96, "PBEsol": 0.86, "RPBE": 0.76, "optB86b-vdW": 0.81}, "vacancy's formation energy, eV": {"r²SCAN": 2.34, "PBEsol": 2.22, "RPBE": 2.08, "optB86b-vdW": 2.18}, "activation energy with equilibrium vacancies, eV": {"r²SCAN": 3.17, "PBEsol": 3.01, "RPBE": 2.78, "optB86b-vdW": 2.93}, "binding energy of the lowest pair, eV": {"r²SCAN": 0.13, "PBEsol": 0.06, "RPBE": 0.06, "optB86b-vdW": 0.07}, "activation energy at a fixed concentration of vacancies, eV": {"r²SCAN": 0.83, "PBEsol": 0.8, "RPBE": 0.7, "optB86b-vdW": 0.75}, "r²SCAN binding energy of a pair 5.09 Å apart, partly with the quicker settings, eV": -0.01, "the path's highest hop that moves the guest": {"in which": "the guest moves 3.08 Å", "its top over the lowest pair, eV": {"r²SCAN": 0.96, "PBEsol": 0.86, "RPBE": 0.76, "optB86b-vdW": 0.81}}, "directions": "That barrier is for travel within the (0 0 1) plane or any equivalent. A vacancy that goes further than 5.2 Å from the guest wasn't tried, and might open more directions at that barrier.", "migration barrier in all three dimensions (an upper bound), eV": {"r²SCAN": 1.16, "PBEsol": 1.03, "RPBE": 0.93, "optB86b-vdW": 0.98}, "agreement": "r²SCAN, PBEsol, RPBE and optB86b-vdW put the migration barrier from 0.76 to 0.96 eV, a spread of 21% of r²SCAN's value."}, "rates": {"about": "Each is log₁₀ of a rate in s⁻¹, as ν exp(−E/kT) with that functional's energy. ν is 2.6 THz, the frequency in a sine-shaped well of the limiting hop's r²SCAN height, length and mass. That leaves out the entropy and the number of equivalent hops, which can add two or more decades, and an error of 0.1 eV is 0.75 decades at 400 °C.", "one pair's passages over the highest saddle": {"100 °C": {"r²SCAN": -0.6, "PBEsol": 0.8, "RPBE": 2.1, "optB86b-vdW": 1.4}, "400 °C": {"r²SCAN": 5.2, "PBEsol": 6.0, "RPBE": 6.7, "optB86b-vdW": 6.3}, "800 °C": {"r²SCAN": 7.9, "PBEsol": 8.4, "RPBE": 8.8, "optB86b-vdW": 8.6}}, "one guest atom's, with equilibrium vacancies": {"100 °C": {"r²SCAN": -30.5, "PBEsol": -28.3, "RPBE": -25.2, "optB86b-vdW": -27.1}, "400 °C": {"r²SCAN": -11.3, "PBEsol": -10.2, "RPBE": -8.4, "optB86b-vdW": -9.5}, "800 °C": {"r²SCAN": -2.5, "PBEsol": -1.7, "RPBE": -0.7, "optB86b-vdW": -1.3}}}, "the lowest form, in r²SCAN": {"form": "The guest is on a site of Ti, 0.05 Å from its centre. Empty site: Ti (2.9 Å from the guest).", "guest's nearest atoms' distances, Å": {"Ti": [2.8, 2.8, 2.8, 2.8, 2.8, 2.86, 2.86, 2.87, 2.87, 2.95, 2.95]}, "guest's moment, μB": 0.01, "relaxation volume, Å³": -12.0, "atoms around the guest (x y z from it, Å)": "Ti 0.04 1.65 -2.26; Ti -1.31 -0.93 2.29; Ti -1.41 -0.86 -2.26; Ti 0.14 1.61 2.29; Ti 1.49 -0.87 -2.21; Ti 1.40 -2.50 0.11; Ti 2.86 0.04 0.10; Ti -1.45 2.47 0.04; Ti -2.87 0.02 0.04; Ti 1.54 2.51 0.00; Ti -1.41 -2.60 -0.01"}, "the highest saddle, in r²SCAN": {"on a hop in which": "the guest moves 3.08 Å", "guest's nearest atoms' distances, Å": {"Ti": [2.47, 2.67, 2.67, 2.8, 3.0, 3.01, 3.01, 3.01]}, "guest's moment, μB": 0.0, "relaxation volume, Å³": -10.5, "atoms around the guest (x y z from it, Å)": "Ti 0.00 2.47 0.00; Ti 0.00 -1.22 2.38; Ti 0.00 -1.22 -2.38; Ti 0.00 -2.80 0.00; Ti -1.45 1.39 2.24; Ti -1.45 1.39 -2.24; Ti 1.45 1.39 2.24; Ti 1.45 1.39 -2.24"}, "path": {"about": "Energies here are r²SCAN's with the quicker settings, over form A, which is the lowest with the final ones. These hops can be repeated without end, and each round advances the guest by 2.54 Å along [2 1 0] on average.", "forms": {"A": {"energy, eV": 0.0, "form": "The guest is on a site of Ti, 0.05 Å from its centre. Empty site: Ti (2.9 Å from the guest)."}, "B": {"energy, eV": 0.07, "form": "The guest is on a site of Ti, 0.09 Å from its centre. Empty site: Ti (3.0 Å from the guest)."}}, "hops": [{"from": "A", "to": "B", "in which": "an atom of Ti moves 2.71 Å", "top, eV": 0.45}, {"from": "B", "to": "B", "in which": "the guest moves 3.08 Å", "top, eV": 0.9}, {"from": "B", "to": "A", "in which": "an atom of Ti moves 2.71 Å", "top, eV": 0.45}, {"from": "A", "to": "A", "in which": "an atom of Ti moves 2.71 Å", "top, eV": 0.38}]}, "run_times": ["r²SCAN relaxation of the perfect supercell, in our DFT code (96 atoms): 96 s on 16 vCPUs (AMD EPYC).", "r²SCAN single points at the full cutoff, on the fine mesh with a search for lower electronic states, and on the coarse mesh, in our DFT code, 6 runs (95 to 96 atoms): 703 to 4,208 s each on 16 vCPUs (AMD EPYC).", "single points in PBEsol, RPBE, optB86b-vdW, in our DFT code, 4 runs (95 to 96 atoms): 150 to 4,916 s each on 8 vCPUs (AMD EPYC).", "relaxations of a reference crystal or molecule in each functional, in our DFT code, 4 runs (1 to 2 atoms): 7 to 13 s each on 8 vCPUs (AMD EPYC).", "a search for forms and paths with the learned potential PET-OMat-S 1.0, which only proposes structures (95 atoms): 356 s on 8 vCPUs (AMD EPYC).", "a stretch of the search for the lowest path, which is many r²SCAN relaxations and elastic bands, in our DFT code, 3 runs (95 atoms): 1,542 to 2,835 s each on 16 vCPUs (AMD EPYC).", "r²SCAN single points at the full cutoff, on the fine mesh with a search for lower electronic states, and on the coarse mesh, in our DFT code (95 atoms): 1,552 s on 32 vCPUs (AMD EPYC).", "a search for single sites' forms with the learned potential PET-OMat-S 1.0, which only proposes structures, 2 runs (95 to 96 atoms): 42 to 112 s each on 4 vCPUs (AMD EPYC).", "r²SCAN relaxations of one site, in our DFT code, 2 runs (95 to 96 atoms): 118 to 255 s each on 8 vCPUs (AMD EPYC)."]}